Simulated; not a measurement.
{"formula": "Na2Cu2TeO6", "space_group": "C2/m", "property": "band gap", "method": {"name": "HSE06, without phonons or spin–orbit coupling, but for the values that name the coupling", "program": "dft", "known_error": "In our tests on nine magnetic oxides of copper, HSE06's gap was always wider than the measured one, by 1.4 eV on average."}, "notes": ["Whether the gap is direct is judged in the zone of the magnetic cell, which is twice as large as the crystal's primitive cell and folds its bands.", "Excitations within a partly filled d shell can absorb light far below this gap.", "That is with the moments along c, and is only an estimate, since a magnet's band edges may be other states in the two methods.", "The remaining notes are on the crystal's structure and ground state.", "r²SCAN can choose the wrong magnetic order, or give one to a crystal that really has none."], "structure": {"cell": {"a": 5.77, "b": 8.647, "c": 5.942, "beta": 114.51}, "sites": [["Na", "4g", 0, 0.1851, 0], ["Cu", "4h", 0, 0.3355, 0.5], ["Te", "2c", 0, 0, 0.5], ["O", "4i", 0.2438, 0, 0.34], ["O", "8j", 0.1895, 0.164, 0.7156]], "relaxed_in": "r²SCAN", "starting_structure": "a measured one from the Crystallography Open Database"}, "values": {"band_gap_eV": 3.93, "gap_type": "indirect", "least_direct_gap_eV": 3.98, "band_gap_with_spin_orbit_eV": 3.92, "sizes_of_the_largest_moments_within_atomic_spheres_μB": {"Cu": 0.73, "O": 0.1}}, "ground_state": {"method": "r²SCAN", "program": "dft", "energy_above_hull_meV_per_atom": 0, "band_gap_eV": 1.61, "band_gap_with_spin_orbit_eV": 1.6, "magnetic_order": "antiferromagnetic"}, "notes_on_the_results": {"notes": ["The gap with spin–orbit coupling is HSE06's, less the 0.01 eV that the coupling takes from the gap in r²SCAN on this structure."]}, "run_times": {"this_property": ["HSE06 single point with band energies (22 atoms, 32 k-points, bands at 9 k-points, spin-polarised): 92 s on 16 vCPUs (AMD EPYC)."]}}